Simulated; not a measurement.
{"formula": "YCo2As2", "space_group": "I4/mmm", "property": "optical response and colour of a metal", "method": {"name": "r²SCAN", "program": "dft", "known_error": "In our tests on 21 metals, its reflectance near 633 nm missed the measured one by 4 percentage points in the median, but by 19 to 28 in copper, TiN and AuAl₂, and in an earlier test by 38 in VN."}, "notes": ["The spectrum is that of independent particles, without local fields or spin–orbit coupling. The free electrons' damping isn't calculated, but taken as 0.1 eV. The transitions between bands are smeared by 0.1 eV, and their lifetimes, which would smooth peaks and dips, are left out.", "A reflectance is a flat surface's at normal incidence, and the colour is that of its mirror reflection in daylight. They and ε are means over polarisations. The film is free-standing and has that mean ε, and the sunlight is AM1.5G. The sphere is far smaller than the wavelength, and a value for a range is a mean over photon energy.", "These are the figures of the magnetic order that is given, and can change much with that order. The plasma energy and colour can be far off if the moments are false.", "The lowest plasmon is taken as the first energy at which ε₁ rises through zero with an ε₂ under 2, or under 5 if that zero is sharp. The strongest peak of energy loss can lie far higher. Over 8 eV ε₁ often grazes zero, so the plasmon can be many eV wide, and another zero could have counted. Its energy hasn't been tested against measurement.", "The remaining notes are on the crystal's structure and ground state.", "r²SCAN puts the magnetic metals Cr, Fe and Co too low in energy beside many of their compounds, so one that has been made can seem unstable, most of all where that element is among its competing phases.", "r²SCAN can give a metal moments that are too large, or that the real one lacks, and can choose the wrong order."], "structure": {"cell": {"a": 3.988, "c": 9.867}, "sites": [["Y", "2a", 0, 0, 0], ["Co", "4d", 0, 0.5, 0.25], ["As", "4e", 0, 0, 0.368]], "relaxed_in": "r²SCAN", "starting_structure": "a calculated one from the Open Quantum Materials Database"}, "values": {"unscreened_plasma_energy_of_free_electrons_eV": 4.18, "least_unscreened_plasma_energy_over_polarisations_eV": 3.73, "polarisation_of_plasmon_and_onset": "along c", "lowest_plasmon_eV": 18.65, "interband_onset_eV": null, "reflectance_percent": {"450 nm": 43, "550 nm": 45, "633 nm": 47, "650 nm": 49}, "permittivity_at_633_nm": {"ε1": 2.1, "ε2": 14}, "interband_ε2": {"0.5 eV": 21, "0.75 eV": 27, "1 eV": 25, "1.25 eV": 21, "1.5 eV": 21, "2 eV": 14, "3 eV": 11, "5 eV": 10}, "colour_CIELAB": {"L*": 73, "a*": 0, "b*": 2, "C*": 2}, "sunlight_absorbed_by_an_opaque_piece_percent": 49, "daylight_through_a_10_nm_film_percent": 31, "width_of_hyperbolic_range_eV": 0.0, "absorption_of_a_small_sphere_in_water_um2_per_um3": {"400 to 700 nm": 17, "700 to 1350 nm": 5.9}, "mean_interband_ε2_from_800_to_2500_nm": 23}, "ground_state": {"method": "r²SCAN", "program": "dft", "energy_above_hull_meV_per_atom": 102, "magnetic_order": "ferromagnetic"}, "notes_on_the_results": {"notes": ["The free electrons' plasma energy is 4.18 eV (3.7 across c and 5.0 along c). The plasmon is given for light polarised along c, where the crystal conducts best. That polarisation's ε₁ first rises through zero at 2.12 eV, but with an ε₂ of 9.2 that is too damped to count as a plasmon. The lowest zero that is sharp, or has little loss, is the plasmon at 18.65 eV.", "Up to 8 eV, the mean ε₂ of the transitions between bands has a local peak of 27 at 0.8 eV. For light polarised along c, the ε₂ of the transitions between bands is already over 1 at 0.3 eV, the lowest energy that is looked at, so no onset is given. A clear window, in which it stays under 1 just above the plasmon, is looked for only where the plasmon lies under 5 eV.", "At 633 nm, by axis, ε is 4.5 + 16i across c and −2.5 + 9.7i along c.", "The absorption of a small sphere of it in water has no strong, clear peak between 0.5 and 5 eV, but rises to 41 μm² per μm³ by 5 eV. The sphere's plasmon needs ε₁ near −3.5 and a small ε₂.", "From 0.65 eV to 2.11 eV, ε₁ is negative for one polarisation and positive for another, and that is the widest of several such stretches. But to count as hyperbolic it has to be larger in size than ε₂ in both, and no such range is 0.05 eV wide. Within that stretch it comes nearest at 1.39 eV, where ε is 11 + 22i across c and −10 + 22i along c."]}, "run_times": {"this_property": ["r²SCAN single point with independent-particle optics (5 atoms, 1,200 k-points, 300-point k-mesh for the optics, 79 bands, k·p interpolation between the k-points, spin-polarised): 72 s on 4 vCPUs (AMD EPYC)."]}}